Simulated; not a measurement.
{"formula": "NbMn3Rh4", "space_group": "P4/mmm", "property": "magnetic ground state among collinear orders", "method": {"name": "r²SCAN", "program": "dft", "known_error": "On metals of V to Ni other than oxides and halides in our tests, it told rightly whether a magnet has a net moment or is an antiferromagnet in 82 of 96, made strong magnets' net moments 14% too large on average, and gave moments to 13 of 22 that have no magnetic order. Its competing phases and elements may have used any of our builds. Put on one zero, their energies agreed within 0.13 meV per atom in nine of ten, but about one magnetic run in fifty ended in another state."}, "notes": ["The moments are spins alone, and a site's is that within a sphere whose radius is about 0.4 of its atom's shortest bond.", "A label such as Mn1 counts that element's sites, in the structure's order.", "The polarisation is averaged over about 0.1 eV.", "Moments that are too large can reverse the polarisation's sign, as they do in iron.", "In our tests r²SCAN made most magnetic metals' net moments too large, a few by over half. A weak moment can be several times too large, and even a large one may not be real.", "r²SCAN's large moments on Mn made several metals' volumes over 5% too large in our tests."], "caution": "Some of these results are doubtful; see the notes after them.", "structure": {"cell": {"a": 4.348, "c": 6.177}, "sites": [["Nb", "1a", 0, 0, 0], ["Mn", "1b", 0, 0, 0.5], ["Mn", "1c", 0.5, 0.5, 0], ["Mn", "1d", 0.5, 0.5, 0.5], ["Rh", "4i", 0, 0.5, 0.2494]], "relaxed_in": "r²SCAN", "starting_structure": "a calculated one from the Alexandria database"}, "values": {"magnetic_order": "ferromagnetic", "kind_of_order_is_decided_in_this_method": true, "net_moment_μB_per_formula_unit": 14.19, "magnetisation_T": 1.42, "site_moments_μB": {"Nb": -0.1, "Mn1": 4.01, "Mn2": 3.95, "Mn3": 4.0, "Rh": 0.58}, "spin_polarisation_at_fermi_level_percent": 45, "list_of_orders": [{"order": "parallel spins", "energy_meV_per_magnetic_atom": 0}, {"order": "spins opposed in none of the Mn1–Mn3 pairs at 3.07 Å and half of the Mn2–Mn3 pairs at 3.09 Å", "energy_meV_per_magnetic_atom": 58}, {"order": "spins opposed in 1/4 of the Mn1–Mn3 pairs at 3.07 Å and none of the Mn2–Mn3 pairs at 3.09 Å", "energy_meV_per_magnetic_atom": 69}, {"order": "spins opposed in all of the Mn1–Mn3 pairs at 3.07 Å and half of the Mn2–Mn3 pairs at 3.09 Å", "energy_meV_per_magnetic_atom": 90}]}, "ground_state": {"method": "r²SCAN", "program": "dft", "energy_above_hull_meV_per_atom": 0}, "notes_on_the_results": {"notes": ["By their coarse meshes of k-points, the list's energies can be several meV off.", "This is the lowest state found from 14 collinear starts. The list's distances and energies, per Mn, are from rougher runs with fewer k-points, on the structure relaxed from parallel spins. With the two compared states relaxed and with the full k-points, the best other state lies 54 meV per Mn higher. The list leaves out further states, from +86 up."]}}